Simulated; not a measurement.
{"formula": "RhPd9Pt2", "space_group": "P4/mmm", "property": "plasma frequency and Fermi velocity", "method": {"name": "r²SCAN", "program": "The DFT code and BoltzTraP2 26.3.1", "known_error": "In our tests on 28 metals, its plasma frequencies missed the measured ones by 13% in the median and were mostly too high, most of all in the magnets Fe and FeSn, at 1.7 and 2.6 times the measured."}, "notes": ["BoltzTraP2 interpolated the bands from 13685 irreducible k-points. The sums over the Fermi surface are at 300 K, without spin–orbit coupling. The plasma frequency is Drude's, unscreened. All electrons are taken to have one mean free path λ, which isn't calculated. Correlations that make electrons heavier are left out.", "These are the figures of the magnetic order that is given, and can change much with that order.", "The remaining notes are on the crystal's structure and ground state.", "The magnetic orders were compared without spin–orbit coupling, which is strong on Rh, and can change which is lowest.", "r²SCAN can give a metal moments that are too large, or that the real one lacks, and can choose the wrong order."], "values": {"plasma_frequency_eV": 5.91, "rms_fermi_velocity_1e5_m_per_s": 3.87, "resistivity_times_mean_free_path_1e-16_ohm_m2": 6.83, "lowest_plasma_frequency_eV": 5.66, "highest_plasma_frequency_eV": 6.04, "resistivity_times_mean_free_path_along_best_axis_1e-16_ohm_m2": 6.54, "resistivity_times_mean_free_path_along_worst_axis_1e-16_ohm_m2": 7.47, "spin_polarisation_of_current_percent": 14}, "structure": {"cell": {"a": 3.906, "c": 11.742}, "sites": [["Rh", "1a", 0, 0, 0], ["Pd", "1c", 0.5, 0.5, 0], ["Pd", "2e", 0, 0.5, 0.5], ["Pd", "2h", 0.5, 0.5, 0.3313], ["Pd", "4i", 0, 0.5, 0.164], ["Pt", "2g", 0, 0, 0.3335]], "relaxed_in": "r²SCAN", "starting_structure": "a calculated one from the Alexandria database"}, "ground_state": {"method": "r²SCAN", "program": "dft", "energy_above_hull_meV_per_atom": 27, "magnetic_order": "ferromagnetic"}, "notes_on_the_results": {"notes": ["The plasma frequency is 6.04 eV in the ab plane and 5.66 along c, with a root mean square of 5.91.", "The resistivity times λ is 6.54 × 10⁻¹⁶ Ω m² in the ab plane and 7.47 along c, with a harmonic mean of 6.83.", "The mean plasma frequency is 4.46 eV for the majority spin and 3.89 eV for the minority spin, which add in squares. In these sums the two spins have 0.34 and 1.00 states per eV and atom, with root-mean-square velocities of 5.81 and 2.94 × 10⁵ m/s. With one relaxation time, the current's spin polarisation is 14%, in favour of the majority spin."]}, "run_times": {"this_property": ["r²SCAN single point with band energies, 76 runs (12 atoms, 648 k-points, spin-polarised): from 15 s (bands at 56 k-points) to 1.8 min (bands at 320 k-points) on 16 vCPUs, summing to 47 min.", "BoltzTraP2, band interpolation and Boltzmann transport, 5 runs (12 atoms): from 23 s (34 bands, 56 irreducible k-points) to 71 s (34 bands, 1,836 irreducible k-points) on 4 vCPUs (AMD EPYC), summing to 3.4 min.", "BoltzTraP2, band interpolation and Boltzmann transport, 2 runs (12 atoms, 34 bands): 2.6 min (5,100 irreducible k-points) and 16 min (13,685 irreducible k-points) on 32 vCPUs (Intel Xeon).", "Together these used 22 vCPU-hours."]}}